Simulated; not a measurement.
{"material": "amorphous Si₈₈Zr₁₂ oxynitride with 46% N", "nominal_atomic_percent": {"N": 28.48, "O": 33.44, "Si": 33.51, "Zr": 4.57}, "how_its_cells_were_made": "The learned potential PET-MAD-S 1.6 cooled 6 melts of about 99 atoms (starting temperature 3700 to 4300 K) at 81 to 95 K/ps, with its pressure corrected to DFT's, to 45% of their starting temperature, and then to 300 K in a few ps. VASP, in r²SCAN+rVV10 without spin, then relaxed each glass's atoms and volume at 0 K. Springs kept the hot anions from pairing. So fast a quench leaves more disorder than a real glass has, and the composition may really crystallise or unmix.", "cell": "Number 3 of 6. One cell's values scatter about the glass's.", "atoms_in_the_cell": {"N": 28, "O": 32, "Si": 32, "Zr": 5}, "structure": {"method": "A learned potential's quench, last relaxed in r²SCAN+rVV10 by our DFT code.", "cubic_cell_side_angstrom": 10.507, "positions_angstrom": {"N": [[1.75, 5.31, 9.39], [1.2, 2.84, 4.36], [10.3, 5.7, 8.13], [7.99, 5.01, 6.72], [4.33, 0.86, 8.68], [6.46, 6.01, 10.27], [4.11, 9.35, 6.12], [7.79, 10.31, 8.55], [5.65, 4.3, 6.96], [1.05, 1.26, 7.36], [1.15, 3.63, 7.09], [5.9, 0.77, 5.83], [8.27, 7.3, 8.56], [7.62, 2.29, 6.98], [4.77, 6.81, 6.26], [4.24, 6.17, 8.91], [0.02, 4.74, 2.54], [2.34, 3.22, 2.16], [0.02, 10.31, 10.13], [5.72, 8.41, 8.47], [9.58, 6.37, 0.33], [7.01, 3.35, 9.43], [4.17, 3.94, 10.46], [9.5, 7.42, 6.13], [6.29, 4.41, 1.89], [3.09, 1.3, 5.82], [6.68, 3.24, 4.57], [0.1, 1.9, 1.76]], "O": [[6.9, 8.5, 6.12], [2.69, 9.78, 9.56], [5.97, 1.87, 2.23], [5.03, 10.36, 0.78], [3.16, 7.88, 3.11], [0.05, 7.41, 2.72], [9.71, 2.34, 8.83], [1.43, 8.44, 5.07], [8.51, 8.81, 4.07], [1.7, 2.73, 9.79], [0.98, 7.77, 9.67], [9.19, 10.0, 6.24], [3.08, 6.09, 1.1], [3.15, 1.32, 0.7], [1.89, 9.04, 1.23], [8.1, 0.95, 4.27], [1.58, 6.75, 6.72], [3.05, 5.04, 6.84], [2.35, 5.43, 4.07], [6.59, 5.79, 4.37], [9.44, 10.14, 2.2], [8.39, 3.01, 2.67], [8.13, 6.37, 2.4], [0.85, 9.18, 7.51], [9.24, 3.81, 0.38], [1.66, 0.36, 3.32], [6.8, 9.93, 2.53], [4.47, 0.15, 3.54], [8.43, 1.34, 0.35], [4.49, 7.97, 0.41], [5.38, 6.89, 2.5], [7.45, 8.35, 0.06]], "Si": [[8.54, 2.7, 9.97], [3.27, 5.41, 10.1], [7.15, 3.78, 7.69], [5.92, 4.38, 0.17], [8.44, 8.69, 5.67], [1.41, 1.88, 2.9], [4.51, 5.51, 7.34], [5.39, 8.31, 6.73], [4.39, 0.35, 5.18], [5.29, 7.25, 9.68], [6.71, 4.69, 5.53], [0.56, 8.01, 6.41], [9.73, 6.22, 2.06], [8.04, 6.83, 10.23], [1.48, 5.23, 7.6], [2.84, 2.89, 0.53], [8.95, 6.29, 7.33], [3.89, 0.3, 10.2], [6.8, 3.1, 2.86], [6.62, 5.9, 2.73], [7.17, 1.79, 5.37], [3.97, 7.27, 1.79], [0.33, 6.28, 9.63], [1.29, 9.21, 10.28], [1.53, 4.26, 3.33], [7.37, 8.75, 8.94], [5.49, 0.32, 2.27], [9.73, 3.36, 1.87], [9.81, 0.62, 0.93], [1.7, 2.34, 5.97], [0.84, 2.62, 8.42], [8.19, 10.16, 3.28]], "Zr": [[1.25, 8.93, 3.05], [3.03, 6.94, 5.15], [2.79, 10.46, 7.46], [9.81, 0.12, 8.02], [6.23, 0.95, 7.89]]}}, "density": {"method": "The volume that VASP's r²SCAN+rVV10 gave after the learned potential's quench.", "known_error": "It was 4% from the measured density (root mean square) in 45 oxide glasses and dense films.", "g_per_cm3": 3.23}, "thermal_conductivity": {"method": "Calculated by the harmonic theory of Allen and Feldman, in r²SCAN+rVV10 without spin, by our plane-wave PAW DFT code. That relaxed the cell's atoms again at its volume, to 0.003 eV/Å, and found its force constants by perturbation theory, at 500 eV and Γ. They were interpolated to 4×4×4 wavevectors, with the long-ranged forces of the Born charges. A mode's diffusivity sums its couplings to the others by the heat flux, and we gave that sum's delta function a Gaussian's standard deviation of 1.7 meV, which is four spacings of the lower half of the modes. The modes have Bose–Einstein statistics, and the structure is frozen at every temperature. Anharmonicity, the long free paths of sound waves, any electrons' heat and a film's interfaces are left out.", "known_error": "It usually reads low, and it failed its check on films. For about 55 bulk oxide glasses at room temperature, it gave a median 0.8 of the measured value, and 0.65 to 1.1 for eight in ten. About a quarter of those were measured as diffusivities, which we multiplied by our own heat capacities. For 19 oxide and nitride films the median was 0.8 too, but that range was 0.5 to 1.6, and it predicted the changes between one laboratory's films no better than assuming none. In–Zn and In–Ga–Zn oxides read 0.45 to 0.75, and no oxide of Hf or Zr could be checked. Other temperatures are nearly unchecked, and the cold values can be much lower still, as Si₃N₄'s was at 100 K.", "at_300_k_w_per_m_k": 1.05, "along_x_y_and_z_at_300_k_w_per_m_k": [1.02, 0.968, 1.15], "by_temperature_w_per_m_k": {"100 K": 0.445, "150 K": 0.665, "200 K": 0.83, "250 K": 0.953, "300 K": 1.05, "400 K": 1.18, "500 K": 1.25, "600 K": 1.31}}, "dielectric_response": {"method": "Perturbation theory in r²SCAN+rVV10 by our DFT code, on a shifted 2×2×2 mesh, with the ions' part from the harmonic modes at Γ. One soft mode can dominate that part in a cell.", "known_error": "These weren't themselves checked against measurements. In 356 oxide cells both constants were a median 2% above those of a method in VASP, whose static constant erred by about 25% against measured oxides. That one was 1.6 to 1.8 times too high for five of nine films with much La or Zr, and only 0.4 to 0.6 of the four highest measured constants, those of Nb₂O₅, SrTa₂O₆, LaLuO₃ and a bismuth borate.", "electronic_dielectric_constant": 3.56, "static_dielectric_constant": 9.18, "mean_born_charges_e": {"N": -2.37, "O": -1.99, "Si": 3.35, "Zr": 4.61}}, "run_times": ["r²SCAN+rVV10 relaxation, perturbation theory with a field and Allen–Feldman sums in our DFT code (97 atoms): 335 s on 16 vCPUs (AMD EPYC)."]}